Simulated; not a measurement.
{"step": "SiBr2I* → SiBrI* + Br*", "face": "TiSi(210)", "about": "Part of a network of reactions for the thermal atomic layer deposition of TiSi on itself. The slab was cut from the crystal at rev-vdW-DF2's lattice (a = 6.520, b = 3.632, c = 4.994 Å), and is 8.2 Å thick, with its lowest 56% of atoms held and Si outermost. In rev-vdW-DF2 it had the lowest surface energy of 38 endings of 9 low-index faces that aren't polar, each in its smallest cell, at chemical potentials midway between those of the film's equilibria with its two neighbouring solids. In rev-vdW-DF2's tests of this slab with Cl, CO and an adatom, a finer k-mesh than the energies' moved an energy of adsorption by up to 0.005 eV (0.3%), a wider cell (where the site was the same) by 0.006 eV (0.4%), and more held layers by 0.03 eV (1.6%), where the percentages are of those energies' mean size.", "method": "Plane-wave PAW DFT in our DFT code. rev-vdW-DF2 made the structures and vibrations, from starts that learned potentials proposed, and r²SCAN+rVV10, optB88-vdW and RPBE are single points on those structures. optB88-vdW is close kin to rev-vdW-DF2, so their agreement shows little, and RPBE has no dispersion, so it binds large fragments too weakly. A star marks what is adsorbed. Each fragment is alone in its cell on a clean face, where a film that grows is crowded and rough. Energies are electronic, with no zero-point energy unless they say so. The slab is Ti32Si32, with its lowest 36 atoms held, in a cell of 0.97 nm² by 25 Å, with a dipole correction. Its k-mesh is 2×2 shifted for structures and 3×3 shifted for energies, which are extrapolated from a Gaussian smearing of 0.2 eV. Each energy had a search for lower electronic states. rev-vdW-DF2's also tested for a magnet, and the other methods have spin only where it found one. Wavenumbers are with the slab held still, so by the reduced mass the stretch of a bond to one of its atoms is too low, by up to about half where that atom is much the lighter. Reactants and products are each at their lowest found, and apart, from runs that aren't among those timed here. Atoms count as bonded within 1.22 times the sum of their covalent radii plus 0.1 Å, and hollows of different stacking aren't told apart.", "search": "The learned potential PET-MAD began 18 scans and 40 guesses with the bonds half made, and refined the lowest, which it also tried at 24 other places. Another learned potential climbed from 32 copies of the lowest tops. DFT tried 4 of the lowest paths, and a lower one may exist. Moves between sites and conformers are taken to be faster than the step. One calculator jumped between all these structures, which is the likely cause of any warning on its trajectory's energy.", "known_errors": ["Against 15 barriers of small molecules on Ru, Rh, Ir and NiAl, derived from measurements (three are those of functionals that match molecular beams, one of them RPBE), the mean absolute error was 0.41 eV (46% of the mean size) in rev-vdW-DF2, 0.50 (55%) in r²SCAN+rVV10, 0.35 (39%) in optB88-vdW and 0.16 (18%) in RPBE. On average rev-vdW-DF2 put the 7 from the gas 0.56 eV (77%) too low, the 5 splittings on the surface 0.29 eV (31%) too low and the 3 recombinations 0.28 eV (22%) too high. In rev-vdW-DF2, 29 differences between them of over 0.2 eV (0.87 on average) were 58% off, and 86% had the right sign. So rev-vdW-DF2 missed our pass mark (0.2 eV and 25%, with differences under 50% off and 85% right in sign). RPBE met it. Trends between faces are barely tested. No measured case had a halogen, a precursor or a large ligand, or was on Mo or a silicide.", "A random 162 steps were searched again on PET-MAD alone, about three times as hard and from another seed. In rev-vdW-DF2 its top was over 0.1 eV lower (about 14% of a typical barrier) in 24, and that much higher in 11. Only 10 of the lower ones were converged saddles that lead to the products, and those were at most 0.5 eV lower.", "As a test of the program alone, VASP made r²SCAN+rVV10 single points on the same structures for 1099 steps of smaller fragments without spin. Its barriers differed from our DFT code's by a mean 0.004 eV (0.6% of their mean size), and by at most 0.03."], "outcome": "The top is a saddle that was converged on DFT's forces, with a negative curvature along its mode. DFT relaxations from its two sides gave the structures before and after it. Those could stop at 0.05 eV/Å, so either may be a shelf and no true minimum. The saddle's mode hardly changes the reacting Si–Br distance, so it's mainly another motion, such as a turn, a slide or an approach to the slab.", "top_above_the_reactants_eV": {"rev-vdW-DF2": 0.06, "r²SCAN+rVV10": 0.09, "optB88-vdW": 0.05, "RPBE": 0.1, "range": "0.05 eV, of values near zero (0.04 eV without RPBE)"}, "reaction_energy_eV": {"rev-vdW-DF2": -0.25, "r²SCAN+rVV10": -0.19, "optB88-vdW": -0.25, "RPBE": -0.17, "range": "0.08 eV, 37% of their mean size (0.06 eV without RPBE)", "signs": "agree"}, "rates": {"about": "By transition-state theory, at kT/h over the highest in free energy of the top and the two sides, with no tunnelling, diffusion or count of equivalent paths. Where two fragments meet, a constant is per site, and is to be multiplied by both coverages. The adsorbate's atoms vibrate harmonically on a rigid slab, with imaginary modes and those under 50 cm⁻¹ raised to that, which understates the entropy of what is loosely bound.", "°C": [200, 300, 400], "forward": {"rev-vdW-DF2_zero_point_change_to_the_top_eV": -0.01, "rev-vdW-DF2_prefactor_over_the_top_at_300_°C_per_s": "2.4e+12", "log10_rate_constant_per_s": {"rev-vdW-DF2": [11.8, 11.9, 12.0], "r²SCAN+rVV10": [11.5, 11.6, 11.8], "optB88-vdW": [11.9, 12.0, 12.1], "RPBE": [11.4, 11.6, 11.7], "range": [0.5, 0.4, 0.4], "range_without_RPBE": [0.4, 0.4, 0.3]}}, "backward": {"rev-vdW-DF2_zero_point_change_to_the_top_eV": 0.0, "rev-vdW-DF2_prefactor_over_the_top_at_300_°C_per_s": "1.2e+12", "log10_rate_constant_per_s": {"rev-vdW-DF2": [8.8, 9.4, 9.8], "r²SCAN+rVV10": [9.1, 9.6, 10.0], "optB88-vdW": [8.8, 9.4, 9.8], "RPBE": [9.2, 9.7, 10.1], "range": [0.4, 0.3, 0.3], "range_without_RPBE": [0.3, 0.2, 0.2]}}}, "in_rev-vdW-DF2": {"apart": {"SiBr2I*": "Si to 1 Ti; Br to 1 Ti; I to 1 Ti", "Br*": "Br to 1 Ti", "SiBrI*": "Br to 1 Ti; Si to 1 Si and 2 Ti; I to 1 Ti"}, "along_the_path": {"before": {"eV_against_the_top_on_the_structures_mesh": -0.04, "parting_Si2–Br3_Å": 2.28, "bonded": "Br to 1 Ti; Si to 1 Ti; I to 1 Ti"}, "top": {"eV_against_the_top_on_the_structures_mesh": 0.0, "parting_Si2–Br3_Å": 2.37, "bonded": "Br to 1 Ti; Si to 1 Si and 1 Ti; I to 1 Ti"}, "after": {"eV_against_the_top_on_the_structures_mesh": -0.32, "parting_Si2–Br3_Å": 3.88, "bonded": "Br to 1 Ti (×2); Si to 1 Si and 1 Ti; I to 1 Ti"}}, "at_the_top": {"bonds_to_the_slab_Å": {"Br1–Ti(s)": [2.73], "Si2–Ti(s)": [2.45], "Si2–Si(s)": [2.87], "I4–Ti(s)": [2.9]}, "own_bonds_Å": {"Br1–Si2": 2.45, "Si2–Br3": 2.37, "Si2–I4": 2.75}, "bader_charge_e": -0.76, "bader_charges_e": {"Br1": -0.57, "Si2": 0.82, "Br3": -0.6, "I4": -0.41}, "work_function_eV": {"clean": 4.59, "with_it": 4.96}, "d_band_centre_of_the_bonded_atoms_when_clean_eV": 1.03, "largest_move_of_a_slab_atom_Å": 0.2, "wavenumbers_cm-1": "17i 35 41 51 66 87 92 101 122 198 271 342", "structure_Å": "Br1 0.00 0.00 2.42; Si2 0.50 2.24 1.55; Br3 2.42 2.85 2.78; I4 -1.81 3.31 2.59; Ti(s) 0.00 -0.56 -0.25; Ti(s) 0.62 2.57 -0.87; Si(s) 2.21 0.66 -0.12; Ti(s) -2.25 3.85 -0.22"}}, "run_times": ["a search for a fragment's poses with the learned potential PET-MAD (68 atoms): 323 s on 16 vCPUs (AMD EPYC).", "a search for a step's saddles with the learned potential PET-MAD (68 atoms): 356 s on 16 vCPUs (Intel Xeon).", "rev-vdW-DF2 search for a saddle and its ends in our DFT code, with the learned potential PET-MAD choosing the steps, 2 runs (68 atoms): 198 to 805 s each on 16 vCPUs (AMD EPYC).", "rev-vdW-DF2 relaxation of a slab in our DFT code (64 atoms): 52 s on 16 vCPUs (Intel Xeon).", "rev-vdW-DF2 single point on a slab in our DFT code, with a search for lower electronic states, 3 runs (64 to 68 atoms): 60 to 780 s each on 16 vCPUs (AMD EPYC, Intel Xeon).", "r²SCAN+rVV10 single point on a slab in our DFT code, with a search for lower electronic states, 2 runs (64 to 68 atoms): 109 to 346 s each on 16 vCPUs (AMD EPYC, Intel Xeon).", "optB88-vdW single point on a slab in our DFT code, with a search for lower electronic states, 2 runs (64 to 68 atoms): 28 to 72 s each on 16 vCPUs (AMD EPYC, Intel Xeon).", "RPBE single point on a slab in our DFT code, with a search for lower electronic states, 2 runs (64 to 68 atoms): 32 to 48 s each on 16 vCPUs (Intel Xeon).", "searches for saddles and their ends with a learned potential, and not DFT (68 atoms): 18 s on one shared H100.", "rev-vdW-DF2 force constants of an adsorbate by finite differences in our DFT code (68 atoms): 346 s on 16 vCPUs (AMD EPYC)."]}